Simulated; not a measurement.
{"material": "amorphous In₉₂Si₈ oxide", "nominal_atomic_percent": {"In": 36.22, "O": 60.63, "Si": 3.15}, "how_its_cells_were_made": "The learned potential PET-MAD-S 1.6 cooled 6 melts of about 100 atoms (starting temperature 3300 to 3600 K) at 73 to 79 K/ps, with its pressure corrected to DFT's, to 45% of their starting temperature, and then to 300 K in a few ps. VASP, in r²SCAN+rVV10 without spin, then relaxed each glass's atoms and volume at 0 K. Springs kept the hot anions from pairing. So fast a quench leaves more disorder than a real glass has, and the composition may really crystallise or unmix.", "cell": "Number 2 of 6. One cell's values scatter about the glass's.", "atoms_in_the_cell": {"In": 36, "O": 60, "Si": 3}, "structure": {"method": "A learned potential's quench, last relaxed in r²SCAN+rVV10 by our DFT code.", "cubic_cell_side_angstrom": 10.959, "positions_angstrom": {"In": [[6.21, 0.63, 0.7], [2.0, 2.25, 6.11], [7.55, 6.76, 7.28], [5.0, 3.57, 0.07], [7.6, 9.68, 6.11], [1.48, 4.12, 9.15], [7.91, 0.88, 3.51], [5.44, 5.77, 2.82], [10.53, 3.2, 3.89], [1.32, 10.06, 8.02], [9.2, 8.96, 1.32], [4.72, 2.76, 4.03], [3.77, 1.36, 8.66], [2.48, 2.32, 1.26], [6.96, 6.63, 10.57], [8.92, 6.45, 3.96], [8.8, 4.32, 9.17], [3.67, 6.7, 10.75], [3.37, 10.19, 0.3], [10.62, 7.23, 9.66], [4.59, 7.14, 5.62], [10.56, 1.31, 10.73], [0.34, 4.81, 1.17], [8.71, 9.8, 9.25], [10.68, 5.24, 6.5], [9.84, 1.81, 7.71], [5.36, 9.37, 8.64], [4.34, 10.7, 5.77], [8.06, 3.83, 1.87], [7.19, 3.86, 5.5], [6.94, 1.56, 8.43], [1.31, 8.23, 5.12], [4.96, 4.48, 7.64], [2.14, 5.16, 3.89], [6.24, 9.16, 2.96], [2.2, 10.7, 3.29]], "O": [[8.08, 7.73, 5.49], [5.28, 7.97, 10.24], [9.07, 10.73, 4.81], [10.76, 1.62, 5.84], [2.66, 6.68, 5.12], [9.39, 6.11, 8.05], [10.71, 3.67, 7.99], [5.27, 3.06, 6.09], [3.17, 4.64, 10.44], [7.59, 10.5, 1.95], [0.89, 2.9, 0.01], [9.27, 2.2, 2.56], [2.78, 8.28, 1.03], [10.95, 5.29, 10.21], [8.58, 7.97, 10.48], [6.11, 5.68, 6.14], [10.58, 8.98, 8.64], [8.44, 0.18, 7.56], [3.95, 6.38, 7.77], [6.73, 5.48, 8.8], [7.35, 8.7, 8.04], [1.38, 5.75, 7.66], [6.33, 10.55, 4.61], [3.11, 9.5, 4.62], [0.38, 9.97, 5.91], [4.87, 10.34, 1.75], [1.09, 3.92, 5.26], [6.71, 10.81, 9.82], [1.34, 3.56, 2.62], [1.02, 8.77, 3.03], [0.45, 0.85, 8.84], [7.98, 3.08, 7.37], [3.34, 10.12, 9.22], [1.89, 0.31, 1.33], [5.37, 5.67, 0.76], [6.79, 2.52, 3.86], [8.03, 7.86, 2.58], [2.09, 7.3, 9.53], [4.23, 3.05, 1.99], [0.05, 7.87, 0.81], [3.24, 1.38, 4.5], [3.98, 1.42, 10.77], [7.26, 5.1, 3.4], [9.65, 10.51, 0.08], [6.73, 2.6, 0.79], [9.19, 4.42, 5.19], [5.4, 2.93, 9.04], [2.13, 8.31, 7.15], [1.69, 6.24, 2.07], [2.64, 0.49, 7.01], [2.88, 3.16, 7.84], [4.17, 4.78, 4.07], [5.15, 7.6, 3.61], [8.91, 2.21, 9.7], [10.85, 6.66, 4.9], [5.18, 8.87, 6.57], [8.24, 5.01, 0.14], [9.85, 4.93, 2.6], [0.36, 0.61, 3.67], [5.36, 0.41, 7.55]], "Si": [[2.41, 6.94, 7.96], [1.37, 7.83, 1.76], [10.63, 0.17, 5.05]]}}, "density": {"method": "The volume that VASP's r²SCAN+rVV10 gave after the learned potential's quench.", "known_error": "It was 4% from the measured density (root mean square) in 45 oxide glasses and dense films.", "g_per_cm3": 6.53}, "thermal_conductivity": {"method": "Calculated by the harmonic theory of Allen and Feldman, in r²SCAN+rVV10 without spin, by our plane-wave PAW DFT code. That relaxed the cell's atoms again at its volume, to 0.003 eV/Å, and found its force constants by perturbation theory, at 500 eV and Γ. They were interpolated to 4×4×4 wavevectors, with the long-ranged forces of the Born charges. A mode's diffusivity sums its couplings to the others by the heat flux, and we gave that sum's delta function a Gaussian's standard deviation of 1 meV, which is four spacings of the lower half of the modes. The modes have Bose–Einstein statistics, and the structure is frozen at every temperature. Anharmonicity, the long free paths of sound waves, any electrons' heat and a film's interfaces are left out.", "known_error": "It usually reads low, and it failed its check on films. For about 55 bulk oxide glasses at room temperature, it gave a median 0.8 of the measured value, and 0.65 to 1.1 for eight in ten. About a quarter of those were measured as diffusivities, which we multiplied by our own heat capacities. For 19 oxide and nitride films the median was 0.8 too, but that range was 0.5 to 1.6, and it predicted the changes between one laboratory's films no better than assuming none. In–Zn and In–Ga–Zn oxides read 0.45 to 0.75, and no oxide of Hf or Zr could be checked. Other temperatures are nearly unchecked, and the cold values can be much lower still, as Si₃N₄'s was at 100 K.", "at_300_k_w_per_m_k": 0.729, "along_x_y_and_z_at_300_k_w_per_m_k": [0.705, 0.763, 0.718], "by_temperature_w_per_m_k": {"100 K": 0.423, "150 K": 0.549, "200 K": 0.633, "250 K": 0.69, "300 K": 0.729, "400 K": 0.775, "500 K": 0.8, "600 K": 0.814}}, "dielectric_response": {"method": "Perturbation theory in r²SCAN+rVV10 by our DFT code, on a shifted 2×2×2 mesh, with the ions' part from the harmonic modes at Γ. One soft mode can dominate that part in a cell.", "known_error": "These weren't themselves checked against measurements. In 356 oxide cells both constants were a median 2% above those of a method in VASP, whose static constant erred by about 25% against measured oxides. That one was 1.6 to 1.8 times too high for five of nine films with much La or Zr, and only 0.4 to 0.6 of the four highest measured constants, those of Nb₂O₅, SrTa₂O₆, LaLuO₃ and a bismuth borate.", "electronic_dielectric_constant": 4.33, "static_dielectric_constant": 15.0, "mean_born_charges_e": {"In": 3.24, "O": -2.11, "Si": 3.25}}, "run_times": ["r²SCAN+rVV10 relaxation, perturbation theory with a field and Allen–Feldman sums in our DFT code (99 atoms): 665 s on 16 vCPUs (AMD EPYC)."]}